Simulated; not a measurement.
{"formula": "CuSb3(PO4)6", "space_group": "R3", "property": "orbital make-up of the electronic states", "method": {"name": "r²SCAN, with Löwdin's projections of the states", "program": "our DFT code", "known_error": "In our tests on 61 crystals, our DFT code and VASP agreed within 0.05 eV on a centre and 1 point on a share nine times in ten, but another choice of orbitals often changes a share by 10 to 60% of itself, and typically moves a centre by 0.1 eV, or by 0.3 for an early metal's d and 0.7 for a metal's p."}, "notes": ["Our DFT code projects the states on free atoms' orbitals, made orthogonal by Löwdin's method, and our own script averages over energy, so counts and shares are approximate.", "A shell's centre is the mean energy of the middle 80% of its filled states, over all its element's atoms, and its marks are the means around their 10% and 90% points. Its count includes its share of the bonds, so a formally empty shell has one too.", "What a shell has below the lowest energy that is counted, as in the 2s bands of N, O and F, is left out, so its count can be short.", "Energies are from the valence-band top, and states are counted down to −12 eV, or −17 for Sb 5s. A shell may have gaps between its marks, so its centre is a mean and needn't be a level. Weight in a distant band can pull a mark far out, and the centre too.", "The shares of the highest filled and the lowest empty state are means over any states that are degenerate with them. Those within 0.3 eV can differ, since a flatter band nearby can outweigh that state.", "The rest of the states lies in shells that aren't named, such as most elements' outer s, or in no orbital, as between the atoms. Most metals' empty p shells aren't projected on, so their neighbours' counts and shares take in part of that weight.", "These states are calculated without spin–orbit coupling, which would split Sb 5p.", "The remaining notes are on the crystal's structure and ground state.", "r²SCAN can choose the wrong magnetic order, or give one to a crystal that really has none."], "caution": "The crystal's structure or ground state is in some doubt; see the notes after the results.", "values": {"filled_shells": {"Cu 3d": {"electrons_per_atom": 8.8, "centre_eV": -3.22, "lower_mark_eV": -5.7, "upper_mark_eV": -1.0}, "Sb 5s": {"electrons_per_atom": 0.6, "centre_eV": -10.44, "lower_mark_eV": -11.6, "upper_mark_eV": -5.2}, "Sb 5p": {"electrons_per_atom": 1.1, "centre_eV": -7.06, "lower_mark_eV": -9.2, "upper_mark_eV": -3.1}, "P 3p": {"electrons_per_atom": 1.1, "centre_eV": -5.36, "lower_mark_eV": -8.3, "upper_mark_eV": -2.2}, "O 2p": {"electrons_per_atom": 5.0, "centre_eV": -3.03, "lower_mark_eV": -7.5, "upper_mark_eV": -0.6}}, "shares_within_0.3_eV_of_the_valence_band_top_percent": {"O 2p": 92, "Cu 3d": 5, "P 3p": 1, "the rest": 2}, "shares_within_0.3_eV_of_the_conduction_band_bottom_percent": {"Cu 3d": 52, "O 2p": 39, "P 3p": 2, "the rest": 7}, "shares_of_the_highest_filled_state_percent": {"O 2p": 85, "Cu 3d": 11, "P 3p": 1, "the rest": 3}, "shares_of_the_lowest_empty_state_percent": {"Cu 3d": 51, "O 2p": 40, "P 3p": 2, "Sb 5s": 1, "the rest": 7}, "other_spins_edge_below_the_valence_band_top_eV": 0.09, "other_spins_edge_above_the_conduction_band_bottom_eV": 2.08, "top_and_bottom_have_opposite_spins": true}, "structure": {"cell": {"a": 8.249, "c": 22.212}, "sites": [["Cu", "3a", 0, 0, -0.0001], ["Sb", "3a", 0, 0, 0.2087], ["Sb", "3a", 0, 0, 0.4937], ["Sb", "3a", 0, 0, 0.7016], ["P", "9b", 0.0036, 0.2839, 0.0983], ["P", "9b", 0.0052, 0.7126, 0.6022], ["O", "9b", 0.0324, 0.2022, 0.4404], ["O", "9b", 0.0849, 0.2223, 0.752], ["O", "9b", 0.0887, 0.2221, 0.0501], ["O", "9b", 0.1347, 0.6661, 0.208], ["O", "9b", 0.1439, 0.4616, 0.8266], ["O", "9b", 0.1657, 0.7001, 0.9292], ["O", "9b", 0.1963, 0.7526, 0.3177], ["O", "9b", 0.2011, 0.7589, 0.6155]], "relaxed_in": "r²SCAN", "starting_structure": "a calculated one from the Alexandria database"}, "ground_state": {"method": "r²SCAN", "program": "our DFT code", "energy_above_hull_meV_per_atom": 0, "magnetic_order": "ferromagnetic", "kind_of_order_is_decided_in_this_method": false}, "notes_on_the_results": {"notes": ["The remaining notes are on the crystal's structure and ground state.", "Learned potentials relaxed some other structures of this formula and put them higher, and DFT didn't calculate them, so one may still be lower.", "The magnetic order is undecided, since the lowest states are too close to rank with confidence. The spins lie 8.2 Å or more apart and hardly couple, so they would be paramagnetic at all but the lowest temperatures.", "Without a U, the gap in r²SCAN of a compound with moments on an open d shell can be several times too narrow."]}, "run_times": {"this_property": ["Our DFT code, r²SCAN single point with density of states (34 atoms, 4×4×4 k-mesh, 8×8×8 k-mesh for the density of states, spin-polarised): 3.0 min on 16 vCPUs (AMD EPYC)."]}}